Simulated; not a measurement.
{"formula": "BaSrCa2Te4", "space_group": "P2/m", "property": "band gap under pressure", "method": {"name": "r²SCAN+rVV10, from cells of slightly less and more volume with the shape and atoms relaxed, at 0 K", "program": "dft", "known_error": "In our tests of r²SCAN on nine mostly stiff crystals without moments, the gap's dE/d ln V was on average 1.0 eV from the measured one and its dE/dP 7 meV per GPa, though a soft crystal's error per GPa can be many times that."}, "notes": ["The slopes leave out spin–orbit coupling, which can change them.", "The remaining notes are on the crystal's structure and ground state.", "The gap in r²SCAN+rVV10 is typically 20 to 30% too narrow, by our tests.", "With spin–orbit coupling a gap in r²SCAN+rVV10 is usually too narrow, so it needn't be nearer the real one than the gap without."], "values": {"gap_slope_with_pressure_meV_per_GPa": -67.8, "gap_slope_with_log_volume_eV": 2.56, "least_direct_gap_slope_with_log_volume_eV": 2.55, "hydrostatic_bulk_modulus_GPa": 37.8}, "structure": {"cell": {"a": 8.077, "b": 4.66, "c": 8.091, "beta": 109.4}, "sites": [["Ba", "1a", 0, 0, 0], ["Sr", "1e", 0.5, 0.5, 0], ["Ca", "1f", 0, 0.5, 0.5], ["Ca", "1g", 0.5, 0, 0.5], ["Te", "2m", 0.2503, 0, 0.7331], ["Te", "2n", 0.2632, 0.5, 0.2716]], "relaxed_in": "r²SCAN+rVV10", "starting_structure": "a calculated one from the Alexandria database"}, "ground_state": {"method": "r²SCAN+rVV10", "program": "dft", "energy_above_hull_meV_per_atom": 22, "band_gap_eV": 1.85, "band_gap_with_spin_orbit_eV": 1.59, "magnetic_order": "none"}, "notes_on_the_results": {"notes": ["With 2% less and more volume (steps of 0.02 in ln V), and the shape and atoms relaxed, the pressure changes by +0.79 and −0.72 GPa, which is a bulk modulus of 37.8 GPa. Each 1% of volume changes a by 0.34%, b by 0.35% and c by 0.32%, and the angles too.", "The r²SCAN+rVV10 gap changes by −53 meV when squeezed and by +50 meV when stretched, so dE/d ln V is 2.56 eV and dE/dP is −67.8 meV per GPa.", "The least direct gap changes by −52 meV when squeezed and by +50 meV when stretched, so its dE/d ln V is 2.55 eV and its dE/dP is −67.5 meV per GPa."]}, "run_times": {"this_property": ["r²SCAN+rVV10 relaxation in a fixed cell, 7 runs (8 atoms, 128 k-points): from 11 s (1 step) to 27 s (3 steps) on 16 vCPUs, summing to 1.8 min.", "r²SCAN+rVV10 single point with band energies, 2 runs (8 atoms, 32 k-points): 15 s (bands at 46 k-points) and 15 s (bands at 54 k-points) on 4 vCPUs (AMD EPYC).", "r²SCAN+rVV10 single point with band energies (8 atoms, 32 k-points, bands at 56 k-points): 8 s on 16 vCPUs (AMD EPYC).", "Together these used 33 vCPU-minutes."]}}